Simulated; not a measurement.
{"formula": "BeO", "space_group": "P4_2/mnm", "property": "doping limits", "method": {"name": "r²SCAN supercells of the charged native defects, at one k-point, corrected for their size, and set against HSE06's band edges", "program": "VASP 6.6.1, with our DFT code for the band edges and the permittivity, and pydefect 0.10.1 for the correction", "known_error": "Where two crystals' limits differed by 0.75 eV or more, the one with the lower value had reached the higher measured carrier density in 26 of 26 p-type pairs, mostly against three oxides, and 36 of 47 n-type ones, and in wide gaps the limits can be too hopeful by 0.7 eV or more."}, "notes": ["The limits are from vacancies of Be and O; interstitial Be and O; the antisites O on Be and Be on O. Net charges are in brackets, with any spin. With its electrons paired, each is taken at its usual charges, or, if it has none, at growing charges of both signs, up to one that is too great for it, and beyond 4 only as far as its ions' full charges lead. Unpaired electrons are tried where one of those states has a level for them. A listed state needn't be the defect's stable one anywhere in the gap, and at a high charge may include carriers that the host traps beside it. The supercell has 128 atoms, and its images lie 10.7 Å apart. There, at one mean-value k-point, away from Γ, VASP relaxed 39 defect structures with PBEsol, and then, with r²SCAN, each defect's best at each charge that it held. A relaxation stops, often at its first step in the second functional, once it is predicted to gain under 4 meV more in the first or 8 meV in the second, and that gain is counted. One that runs out of steps may have up to 50 meV left. The size correction (after Kumagai and Oba) uses a static permittivity of 5.7 to 7.3 by axis.", "A limit is the Fermi level at which the first of these native defects costs nothing, and says nothing of whether a dopant dissolves or is shallow.", "The remaining notes are on the crystal's structure and ground state.", "A real form can lie above another if it is made at high pressure or temperature. DFT can also misrank two forms, as r²SCAN puts rutile above anatase, and hcp Co above bcc.", "The gap in r²SCAN is typically 20 to 30% too narrow, by our tests."], "caution": "Some of these results are doubtful; see the notes after them.", "structure": {"cell": {"a": 4.604, "c": 2.683}, "sites": [["Be", "4f", 0.1733, 0.1733, 0], ["O", "4g", 0.1889, 0.8111, 0]], "relaxed_in": "r²SCAN", "starting_structure": "a calculated one from the Materials Project"}, "values": {"host_band_gap_eV": 9.14, "p_type_limit_above_valence_band_eV": 0.58, "n_type_limit_below_conduction_band_eV": 2.07, "growth_for_these_limits": "the best for each doping", "are_only_lower_bounds": true}, "ground_state": {"method": "r²SCAN", "program": "our DFT code", "energy_above_hull_meV_per_atom": 15, "magnetic_order": "none"}, "notes_on_the_results": {"notes": ["Aligned by the mean electrostatic potential, HSE06's valence-band top lies 0.88 eV below r²SCAN's, and its conduction-band bottom 0.15 eV above r²SCAN's, whose gap is 8.10 eV with the supercell's settings. The chemical potentials are bounded by the crystal's competing phases, calculated in our DFT code with r²SCAN at 0 K, and by O₂ at 1000 K and 1 bar, with free energies from CODATA and the NIST-JANAF tables. Any lower form of its own formula is ignored.", "p-type limit: 0.58 eV, counted from the valence-band top into the gap. With the Fermi level there, the O vacancy (2+) costs nothing. This is in the growth that favours p-type doping most, with chemical potentials, counted from the elements at 0 K, of −4.83 eV for Be and −1.10 eV for O, in equilibrium with O₂ gas at 1000 K and 1 bar.", "In that growth, with the Fermi level at the valence-band top, the formation energies, in the order in which the donors would pin it, are −1.16 eV for the O vacancy (2+), −0.83 eV for interstitial Be (2+), 0.33 eV for Be on O (4+), 2.66 eV for Be on O (3+, spin 1/2), 4.70 eV for O on Be (2+), 5.09 eV for Be on O (2+), 2.66 eV for the O vacancy (+, spin 1/2), 5.06 eV for O on Be (+, spin 1/2), 6.52 eV for interstitial Be (+, spin 1/2) and 10.90 eV for Be on O (+, spin 1/2). Around the O vacancy (2+), its 4 nearest Be (at first 1.61 to 1.67 Å away) move about 0.45 Å outwards.", "n-type limit: 2.07 eV, counted from the conduction-band bottom into the gap. With the Fermi level there, the Be vacancy (2−) costs nothing. This is in the growth that favours n-type doping most, with chemical potentials, counted from the elements at 0 K, of 0.00 eV for Be and −5.93 eV for O, in equilibrium with elemental Be.", "In that growth, with the Fermi level at the conduction-band bottom, the formation energies, in the order in which the acceptors would pin it, are −4.15 eV for the Be vacancy (2−), −2.95 eV for O on Be (4−), 0.10 eV for interstitial O (2−), 0.94 eV for O on Be (3−, spin 1/2), 2.39 eV for Be on O (4−), 2.27 eV for Be on O (3−, spin 1/2), 3.68 eV for Be on O (2−), 4.30 eV for O on Be (2−), 2.31 eV for the Be vacancy (−, spin 1/2), 4.60 eV for interstitial O (−, spin 1/2), 5.84 eV for Be on O (−, spin 1/2) and 10.03 eV for O on Be (−, spin 1/2). Where a defect costs more at a greater charge, by these energies it never takes that charge with the Fermi level in the gap. Around the Be vacancy (2−), its 4 nearest O (at first 1.61 to 1.67 Å away) move about 0.2 Å outwards.", "HSE06 often falls short in a gap this wide. DD-RSH-CAM, a hybrid whose exact exchange follows the crystal's screening in r²SCAN, puts the band edges 11.3 eV apart, by our DFT code and without spin–orbit coupling. In oxides that is often 0.5 eV or more too wide. With its edges in place of HSE06's, the same defects would give a p-type limit of 2.15 eV and an n-type limit of 2.70 eV. That can't be trusted across so large a difference, but the limits from HSE06 are probably too hopeful.", "O on Be (4+) and O on Be (3+) are left out, since each doesn't hold that charge here, and takes electrons from the valence band or from distant atoms. Whether a defect holds a charge was tested only in PBEsol or r²SCAN, so a state that is left out might be held with the Fermi level between r²SCAN's band edge and HSE06's. The p-type limit lies beyond r²SCAN's own band edge, so such a state could pin the Fermi level sooner.", "A self-trapped hole in the perfect crystal, which isn't counted here, costs nothing with the Fermi level 0.71 eV above the valence-band top, so by this method it pins the Fermi level there first.", "The remaining notes are on the crystal's structure and ground state.", "The crystal lies 15 meV per atom above another structure of this formula, a measured one (COD 9008861) in space group P6_3mc."]}, "run_times": {"this_property": ["Our DFT code, r²SCAN single point (8 atoms, 160 k-points): 4 s on 4 vCPUs (AMD EPYC).", "Our DFT code, HSE06 single point with band energies (8 atoms, 108 k-points, bands at 1 k-point): 7 s on 16 vCPUs (AMD EPYC).", "Our DFT code, r²SCAN single point with band energies (8 atoms, 539 k-points, bands at 4 k-points): 5 s on 4 vCPUs (AMD EPYC).", "Our DFT code, r²SCAN DFPT Γ-point phonons, permittivity and Born charges with their ground state (8 atoms, 160 k-points, further k-points of its own for the field's response): 12 s on 4 vCPUs (AMD EPYC).", "pydefect, finite-size charge corrections, 61 runs: 1 to 3 s each on 4 vCPUs, summing to 2.1 min.", "Our DFT code, r²SCAN DFPT permittivity and Born charges with their ground state (8 atoms, 160 k-points, further k-points of its own for the field's response): 5 s on 4 vCPUs (AMD EPYC).", "Our DFT code, RPA@r²SCAN dielectric matrix at one q-point with its ground state (8 atoms, 8 k-points, 511 empty bands, 150 eV screening cutoff): 4 s on 4 vCPUs (AMD EPYC).", "Our DFT code, DD-RSH-CAM single point (8 atoms, 108 k-points): 7 s on 16 vCPUs (AMD EPYC).", "Our DFT code, DD-RSH-CAM's screened stand-in single point with band energies (8 atoms, 108 k-points, bands at 1 k-point): 8 s on 16 vCPUs (AMD EPYC).", "Its runs, timed or not, include those on the perfect crystal, and any on an element, but not those behind its hull of competing phases."]}}